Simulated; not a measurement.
{"formula": "C7H8IN", "space_group": "P2_12_12_1", "property": "electric field gradients and quadrupole couplings", "method": {"name": "r²SCAN+rVV10", "program": "dft", "known_error": "In our tests on 74 crystals, 83 quadrupole couplings of various elements lay typically 10% from the measured ones, and within 25% four times in five, though small ones can be far off."}, "notes": ["The gradients are for atoms at rest. Vzz is the tensor's principal value of largest size. A coupling is the size of eQVzz/h, for the isotope's tabulated quadrupole moment Q (Stone, IAEA, INDC(NDS)-0833, 2021). A site's number counts its element's sites in the structure's order.", "Spin–orbit coupling is left out, which can move the gradients at and beside I. In our tests it moved some heavy elements' by next to nothing, and Bi's in Bi₂Se₃ by over half.", "Our tests had no ²H, and no ¹⁴N in a molecule. Where water or a CH₃, NH₃ or NH₄ group turns, a measured coupling is an average, and can be far smaller.", "The remaining notes are on the crystal's structure and ground state.", "In a crystal of molecules, the gap in r²SCAN+rVV10 was typically 35 to 45% narrower than by G₀W₀ in our tests."], "caution": "Some of these results are doubtful; see the notes after them.", "values": {"sites": {"C1": {"Vzz_1e21_V_per_m2": 0.72, "asymmetry": 0.49}, "C2": {"Vzz_1e21_V_per_m2": 2.49, "asymmetry": 0.12}, "C3": {"Vzz_1e21_V_per_m2": 2.01, "asymmetry": 0.14}, "C4": {"Vzz_1e21_V_per_m2": 2.05, "asymmetry": 0.3}, "C5": {"Vzz_1e21_V_per_m2": 2.55, "asymmetry": 0.17}, "C6": {"Vzz_1e21_V_per_m2": -2.82, "asymmetry": 0.93}, "C7": {"Vzz_1e21_V_per_m2": -2.72, "asymmetry": 0.7}, "H1": {"Vzz_1e21_V_per_m2": 3.47, "asymmetry": 0.16, "isotope": "2H", "quadrupole_coupling_size_MHz": 0.24, "highest_NQR_line_MHz": 0.19}, "H2": {"Vzz_1e21_V_per_m2": 2.87, "asymmetry": 0.07, "isotope": "2H", "quadrupole_coupling_size_MHz": 0.199, "highest_NQR_line_MHz": 0.152}, "H3": {"Vzz_1e21_V_per_m2": 2.76, "asymmetry": 0.02, "isotope": "2H", "quadrupole_coupling_size_MHz": 0.191, "highest_NQR_line_MHz": 0.144}, "H4": {"Vzz_1e21_V_per_m2": 2.84, "asymmetry": 0.08, "isotope": "2H", "quadrupole_coupling_size_MHz": 0.196, "highest_NQR_line_MHz": 0.151}, "H5": {"Vzz_1e21_V_per_m2": 2.72, "asymmetry": 0.02, "isotope": "2H", "quadrupole_coupling_size_MHz": 0.188, "highest_NQR_line_MHz": 0.142}, "H6": {"Vzz_1e21_V_per_m2": 2.83, "asymmetry": 0.08, "isotope": "2H", "quadrupole_coupling_size_MHz": 0.196, "highest_NQR_line_MHz": 0.151}, "H7": {"Vzz_1e21_V_per_m2": 2.82, "asymmetry": 0.04, "isotope": "2H", "quadrupole_coupling_size_MHz": 0.195, "highest_NQR_line_MHz": 0.148}, "H8": {"Vzz_1e21_V_per_m2": 3.68, "asymmetry": 0.16, "isotope": "2H", "quadrupole_coupling_size_MHz": 0.255, "highest_NQR_line_MHz": 0.201}, "N": {"Vzz_1e21_V_per_m2": -8.49, "asymmetry": 0.22, "isotope": "14N", "quadrupole_coupling_size_MHz": 4.19, "highest_NQR_line_MHz": 3.38}, "I": {"Vzz_1e21_V_per_m2": 104, "asymmetry": 0.05, "Vzz_axis": "towards a neighbouring C", "isotope": "127I", "quadrupole_coupling_size_MHz": 1724, "highest_NQR_line_MHz": 517}}}, "structure": {"cell": {"a": 5.492, "b": 8.691, "c": 15.306}, "sites": [["C", "4a", 0.0292, 0.0042, 0.4226], ["C", "4a", 0.0228, 0.6374, 0.9329], ["C", "4a", 0.0477, 0.5194, 0.3994], ["C", "4a", 0.1081, 0.5324, 0.9944], ["C", "4a", 0.1344, 0.4146, 0.3384], ["C", "4a", 0.1491, 0.6623, 0.8555], ["C", "4a", 0.1743, 0.5478, 0.4771], ["H", "4a", 0.0774, 0.1985, 0.9774], ["H", "4a", 0.0326, 0.3942, 0.2788], ["H", "4a", 0.048, 0.8811, 0.4091], ["H", "4a", 0.121, 0.0804, 0.1132], ["H", "4a", 0.0636, 0.5557, 0.1336], ["H", "4a", 0.1457, 0.1982, 0.5539], ["H", "4a", 0.2104, 0.0546, 0.4261], ["H", "4a", 0.1267, 0.6436, 0.598], ["N", "4a", 0.0953, 0.662, 0.5338], ["I", "4a", 0.0049, 0.8172, 0.7633]], "relaxed_in": "r²SCAN+rVV10", "starting_structure": "a measured one from the Crystallography Open Database"}, "ground_state": {"method": "r²SCAN+rVV10", "program": "dft", "energy_above_hull_meV_per_atom": 202, "magnetic_order": "none"}, "notes_on_the_results": {"notes": ["Among the atoms of I, Vzz lies along 4 different directions.", "By Löwdin's projections, I's p orbital along the axis of Vzz holds 1.12 electrons, and the two across it 1.94 each on average. These counts move charge from anions to cations, so they compare only between sites with like neighbours, and to about 0.03 electron. In our tests such counts followed large changes of a gradient, but not always those of about 10%.", "Where the asymmetry is near 1, Vzz's sign and axis say little.", "The remaining notes are on the crystal's structure and ground state.", "Its volume ends 7% smaller than in the measured structure from which it began. The calculation leaves out thermal and zero-point expansion."]}, "run_times": {"this_property": ["r²SCAN+rVV10 single point with electric field gradients (68 atoms, 60 k-points): 20 s on 16 vCPUs (AMD EPYC).", "r²SCAN+rVV10 single point (68 atoms, 60 k-points): 70 s on 16 vCPUs (AMD EPYC).", "Together these used 24 vCPU-minutes."]}}